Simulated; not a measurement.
{"property": "core-level binding energies and their shifts (XPS)", "surface": "bare NiSi(010), in the setting Pnma, whose b is the shortest axis", "species": "WOCl4 (tetrachlorooxotungsten), adsorbed whole. Its W is bonded to 1 Ni and 1 Si of the surface; its O is bonded to 1 Si of the surface; 1 of its Cl is bonded to 1 Ni of the surface; 2 of its Cl are each bonded to 1 Si of the surface.", "structure_from": "r²SCAN+rVV10 in our DFT code relaxed it, after a search with a learned potential. It's the lowest structure found in which the adsorbate stays whole, but the search also met a lower product of a reaction. In that functional it lies at -3.49 eV from the clean slab and the free adsorbate.", "series": ["Core levels after adsorption of compounds of W on bare NiSi(010), in the setting Pnma, whose b is the shortest axis, changing the ligands", "Core levels after adsorption of WOCl4 on bare silicides and aluminides, changing the compound"], "slab": "The slab was cut from the bulk crystal, with 5 atomic layers. The lowest 2 are held at the bulk's places. Here its cell has 40 Ni, 40 Si, W, O and 4 Cl in all, on 1.13 nm², which makes 0.89 of the added species per nm². This five-layer slab takes a (1×2) distortion of up to 0.5 Å, which is calculated and not a measured one, and an adsorbate can change it. The clean face is metastable, as a rearranged form of a slab of 80 atoms lies about 0.1 eV lower in r²SCAN+rVV10.", "definition": "A binding energy is the energy that takes one electron out of that atom's core shell, with the other electrons relaxed and the nuclei held, as in the main line of an X-ray photoelectron spectrum (XPS). It counts from the Fermi level. For a shift from a gas, the clean face's work function is added. A shift is this line less the other, so that a positive one is a higher binding energy. Its initial-state part is the change in the depth of the shell's Kohn–Sham level without a hole, and its final-state part is the rest, which is negative where the hole is better screened. Satellites, multiplets and vibrations are left out.", "method": "Plane-wave PAW DFT in VASP 6.6.1, in r²SCAN, RPBE and PBEsol, all on that one structure, with a cutoff of 450 eV, real-space projectors, Gaussian smearing of 0.15 eV, a shifted 3×3 mesh, and the Coulomb kernel cut off across the vacuum. The PAW files are Ni, Si_GW, W_sv_GW, O and Cl_GW. Each energy is the difference of two self-consistent total energies, with and without the hole (ΔSCF). The hole is spherical and has no spin, and the rest of the core is frozen. The runs have no spin. The electron goes to the Fermi level. Our own classical correction, for a charge and its mirror image with the calculated dipole, takes out the repulsion of the hole's periodic images. Charges are Bader's, from critic2, and count the hole's own. They're only a rough guide to a shift, since a hole makes its atom's basin swell, and the border between two atoms of one element moves easily. So a species' gain of Bader electrons overstates what the hole draws from the slab, most of all where its atom is bonded to the surface. A bond here is a distance within about 0.4 Å of the sum of two covalent radii.", "scale": "The calculation gives only differences, so each functional is made to match one measured line of each element, which no shift depends on: W 4f7/2 at 31.4 eV from the Fermi level in tungsten (as given by the X-Ray Data Booklet); Cl 2p3/2 at 207.39 eV in HCl gas (as given by Beach, 1985); O 1s at 539.9 eV in H2O gas (as given by Ozaki et al., 2016); Ni 2p3/2 at 852.8 eV from the Fermi level in NiAl (as given by Hsu et al., 1988); Si 2p3/2 at 107.1 eV in SiH4 gas (our estimate from the 107.3 eV that Ozaki et al., 2016 give for Si 2p, which we take for the doublet's centre).", "known_errors": "Our lab check was on faces of metals, clean and with atoms or small molecules. r²SCAN missed 19 measured shifts of the substrate's own top atoms by 0.07 eV on average, or 20% of their mean size (RPBE by 0.06 eV and PBEsol by 0.06 eV), and by 0.1 at most, and had the right sign in 15 of the 15 of 0.2 eV or more. It missed 34 binding energies by 0.20 eV on average, or 0.05% (RPBE by 0.26 eV and PBEsol by 0.27 eV), and by 0.7 at most. In a change of those from one species or surface to another it missed by 0.29 eV, or 23% of the changes' mean size. That met our own marks. It had no case like this one, with such a species on this sort of substrate, so these values' errors may be larger. A transition metal's own line in a compound is less sure: r²SCAN missed 6 measured shifts of Ti, Cr, Fe and Co between gases by 0.45 eV on average, or 18% (HSE06 by 0.30 eV). The scale of W and Ni is set in a metallic crystal, and carries over to other materials less well. On such scales r²SCAN's binding energies of gases were off from measurements by -0.1 to +0.1 eV for Sn, -1.2 to -0.3 eV for Ti, -1.1 to -0.3 eV for Cr, +0.3 to +0.4 eV for Fe and +0.2 to +0.9 eV for Co (at most 0.3%), and no other element was tested. A distance between such a line and another element's has that error too, and shifts between like compounds should be surer. On the molecules by which we chose the PAW files, r²SCAN's shifts differed on average from those of all-electron PySCF, whose whole core relaxes, by 0.07 eV for W (1%; 4 molecules; 0.03 eV in the final-state part alone), 0.09 eV for Cl (3%; 7 molecules; 0.03 eV in the final-state part alone), 0.03 eV for O (2%; 8 molecules; 0.05 eV in the final-state part alone), 0.08 eV for Ni (8%; 3 molecules; 0.23 eV in the final-state part alone) and 0.18 eV for Si (7%; 6 molecules; 0.11 eV in the final-state part alone). In tests on Al, Cu or Ru, a line moved by 0.02 eV on average and 0.07 at most with the holes twice as far apart, at the same coverage (6 holes, in PBEsol); by 0.01 eV on average and 0.02 at most with a finer k-mesh (6 holes, in PBEsol); by 0.04 eV on average and 0.14 at most with a cutoff of 600 eV and exact projectors (6 holes, in r²SCAN). At the top of a tall species the holes' distance moved one by 0.11 eV. No thicker slab of a metal was tested. No shift of a surface species from a free molecule was checked against measurements, and such a one also has the error of the face's vacuum level. The lines are for this coverage, and include the field of the species in the other cells. In three PBEsol tests outside metals, a quarter of the coverage moved a line by 0.14 to 0.37 eV, or 14 to 27% of the species' change to the vacuum level. A line also depends on its structure: bonds 0.02 Å shorter moved one molecule's Hf 4f by 0.22 eV.", "substrate": {"about": "Its own lines are of a hole in a supercell of 96 atoms of the bulk crystal, at the slab's calculated lattice. The scales' crystals have lattices of their own, so even a pure metal's line can differ a little from the one that sets its scale.", "binding_energy_eV": {"Ni 2p3/2": {"r²SCAN": 853.74, "RPBE": 853.68, "PBEsol": 853.66}, "Si 2p3/2": {"r²SCAN": 99.57, "RPBE": 99.68, "PBEsol": 99.77}}, "clean_face's_work_function_eV": {"r²SCAN": 4.72, "RPBE": 4.54, "PBEsol": 4.73}, "work_function_with_the_species_in_r²SCAN_eV": 5.37}, "lines": [{"line": "W 4f7/2", "atom": "W1", "which_is": "W in WOCl4, bonded to O and 4 Cl, and to Si and Ni of the surface", "atoms_like_it_with_itself": 1, "bond_lengths_ang": {"O": [1.82], "Cl": [2.31, 2.39, 2.42, 2.61], "surface Si": [2.52], "surface Ni": [2.71]}, "height_over_the_clean_face's_outermost_heavy_atom_ang": 2.0, "binding_energy_eV": {"r²SCAN": 32.66, "RPBE": 32.57, "PBEsol": 32.54}, "shifts": [{"from": "free WOCl4's W bonded to O and 4 Cl", "eV": {"r²SCAN": -5.51, "RPBE": -5.3, "PBEsol": -5.14}, "initial-state_part_in_r²SCAN_eV": -2.03, "final-state_part_in_r²SCAN_eV": -3.48}], "in_r²SCAN": {"bader_charge_without_and_with_the_hole_e": [1.8, 1.38], "species'_gain_of_bader_electrons_with_the_hole": 1.22, "correction_for_the_hole's_images_already_included_eV": 0.0}}, {"line": "Cl 2p3/2", "atom": "Cl2", "which_is": "Cl in WOCl4, bonded to W, and to Si of the surface", "atoms_like_it_with_itself": 2, "bond_lengths_ang": {"W": [2.61], "surface Si": [2.22]}, "height_over_the_clean_face's_outermost_heavy_atom_ang": 2.1, "binding_energy_eV": {"r²SCAN": 199.15, "RPBE": 199.16, "PBEsol": 199.19}, "shifts": [{"from": "free WOCl4's Cl bonded to W", "eV": {"r²SCAN": -2.14, "RPBE": -2.21, "PBEsol": -2.1}, "initial-state_part_in_r²SCAN_eV": 0.05, "final-state_part_in_r²SCAN_eV": -2.19}], "in_r²SCAN": {"bader_charge_without_and_with_the_hole_e": [-0.69, -0.07], "species'_gain_of_bader_electrons_with_the_hole": 0.58, "correction_for_the_hole's_images_already_included_eV": -0.01}}, {"line": "O 1s", "atom": "O3", "which_is": "O in WOCl4, bonded to W, and to Si of the surface", "atoms_like_it_with_itself": 1, "bond_lengths_ang": {"W": [1.82], "surface Si": [1.68]}, "height_over_the_clean_face's_outermost_heavy_atom_ang": 1.5, "binding_energy_eV": {"r²SCAN": 531.01, "RPBE": 530.99, "PBEsol": 531.16}, "shifts": [{"from": "free WOCl4's O bonded to W", "eV": {"r²SCAN": -3.12, "RPBE": -3.14, "PBEsol": -2.98}, "initial-state_part_in_r²SCAN_eV": -0.91, "final-state_part_in_r²SCAN_eV": -2.21}], "in_r²SCAN": {"bader_charge_without_and_with_the_hole_e": [-1.27, -0.84], "species'_gain_of_bader_electrons_with_the_hole": 0.75, "correction_for_the_hole's_images_already_included_eV": 0.0}}, {"line": "Cl 2p3/2", "atom": "Cl4", "which_is": "Cl in WOCl4, bonded to W, and to Ni of the surface", "atoms_like_it_with_itself": 1, "bond_lengths_ang": {"W": [2.39], "surface Ni": [2.25]}, "height_over_the_clean_face's_outermost_heavy_atom_ang": 2.5, "binding_energy_eV": {"r²SCAN": 198.61, "RPBE": 198.66, "PBEsol": 198.69}, "shifts": [{"from": "free WOCl4's Cl bonded to W", "eV": {"r²SCAN": -2.68, "RPBE": -2.7, "PBEsol": -2.59}, "initial-state_part_in_r²SCAN_eV": -0.27, "final-state_part_in_r²SCAN_eV": -2.41}], "in_r²SCAN": {"bader_charge_without_and_with_the_hole_e": [-0.52, -0.02], "species'_gain_of_bader_electrons_with_the_hole": 0.72, "correction_for_the_hole's_images_already_included_eV": -0.01}}, {"line": "Cl 2p3/2", "atom": "Cl5", "which_is": "Cl in WOCl4, bonded to W", "atoms_like_it_with_itself": 1, "bond_lengths_ang": {"W": [2.31]}, "height_over_the_clean_face's_outermost_heavy_atom_ang": 4.3, "doubt": "The hole draws much of an electron from the slab, although it lies over 4 Å above the surface. That state may be weak in a spectrum, whose main line would then lie higher.", "binding_energy_eV": {"r²SCAN": 197.89, "RPBE": 198.0, "PBEsol": 198.02}, "shifts": [{"from": "free WOCl4's Cl bonded to W", "eV": {"r²SCAN": -3.39, "RPBE": -3.36, "PBEsol": -3.27}, "initial-state_part_in_r²SCAN_eV": -1.37, "final-state_part_in_r²SCAN_eV": -2.02}], "in_r²SCAN": {"bader_charge_without_and_with_the_hole_e": [-0.5, 0.03], "species'_gain_of_bader_electrons_with_the_hole": 0.84, "correction_for_the_hole's_images_already_included_eV": -0.1}}, {"line": "Ni 2p3/2", "atom": "Ni6", "which_is": "surface Ni bonded to 4 Si, and to Cl and W of the species", "atoms_like_it_with_itself": 1, "bond_lengths_ang": {"Si": [2.28, 2.33, 2.33, 2.34], "species Cl": [2.25], "species W": [2.71]}, "height_over_the_clean_face's_outermost_heavy_atom_ang": 0.3, "binding_energy_eV": {"r²SCAN": 853.02, "RPBE": 852.97, "PBEsol": 852.97}, "shifts": [{"from": "the substrate's own line", "eV": {"r²SCAN": -0.72, "RPBE": -0.7, "PBEsol": -0.69}, "initial-state_part_in_r²SCAN_eV": -0.64, "final-state_part_in_r²SCAN_eV": -0.08}], "in_r²SCAN": {"bader_charge_without_and_with_the_hole_e": [-0.35, 0.0], "correction_for_the_hole's_images_already_included_eV": 0.0}}, {"line": "Si 2p3/2", "atom": "Si7", "which_is": "surface Si bonded to 4 Ni and Si, and to Cl and W of the species", "atoms_like_it_with_itself": 1, "bond_lengths_ang": {"Ni": [2.33, 2.38, 2.47, 2.55], "Si": [2.5], "species Cl": [2.37], "species W": [2.52]}, "height_over_the_clean_face's_outermost_heavy_atom_ang": 0.2, "binding_energy_eV": {"r²SCAN": 99.73, "RPBE": 99.77, "PBEsol": 99.87}, "shifts": [{"from": "the substrate's own line", "eV": {"r²SCAN": 0.16, "RPBE": 0.1, "PBEsol": 0.1}, "initial-state_part_in_r²SCAN_eV": 0.16, "final-state_part_in_r²SCAN_eV": 0.0}], "in_r²SCAN": {"bader_charge_without_and_with_the_hole_e": [0.5, -0.24], "correction_for_the_hole's_images_already_included_eV": 0.0}}, {"line": "Si 2p3/2", "atom": "Si8", "which_is": "surface Si bonded to 4 Ni and Si, and to Cl of the species", "atoms_like_it_with_itself": 1, "bond_lengths_ang": {"Ni": [2.26, 2.37, 2.38, 2.39], "Si": [2.47], "species Cl": [2.22]}, "height_over_the_clean_face's_outermost_heavy_atom_ang": 0.0, "binding_energy_eV": {"r²SCAN": 99.86, "RPBE": 99.91, "PBEsol": 100.01}, "shifts": [{"from": "the substrate's own line", "eV": {"r²SCAN": 0.29, "RPBE": 0.23, "PBEsol": 0.25}, "initial-state_part_in_r²SCAN_eV": 0.22, "final-state_part_in_r²SCAN_eV": 0.07}], "in_r²SCAN": {"bader_charge_without_and_with_the_hole_e": [0.72, -0.07], "correction_for_the_hole's_images_already_included_eV": 0.0}}, {"line": "Si 2p3/2", "atom": "Si9", "which_is": "surface Si bonded to 4 Ni and Si, and to O of the species", "atoms_like_it_with_itself": 1, "bond_lengths_ang": {"Ni": [2.24, 2.37, 2.38, 2.44], "Si": [2.43], "species O": [1.68]}, "height_over_the_clean_face's_outermost_heavy_atom_ang": 0.0, "binding_energy_eV": {"r²SCAN": 99.89, "RPBE": 99.94, "PBEsol": 100.03}, "shifts": [{"from": "the substrate's own line", "eV": {"r²SCAN": 0.32, "RPBE": 0.26, "PBEsol": 0.26}, "initial-state_part_in_r²SCAN_eV": 0.08, "final-state_part_in_r²SCAN_eV": 0.24}], "in_r²SCAN": {"bader_charge_without_and_with_the_hole_e": [0.98, 0.32], "correction_for_the_hole's_images_already_included_eV": 0.0}}], "agreement_of_the_functionals": {"shifts_whose_sign_they_agree_on": 8, "shifts_whose_sign_they_disagree_on": 0, "other_shifts_within_0.1_eV_of_zero_in_one_or_more": 1, "their_mean_span": "0.12 eV, or 6% of the shifts' mean size"}, "clean_face's_top_atoms'_binding_energies_in_r²SCAN_eV": ["Si bonded to 4 Ni and Si, 0.0 Å deep: 98.99", "Ni bonded to 4 Si, 0.0 Å deep: 852.90", "Si bonded to 5 Ni, 0.0 Å deep: 99.49", "Ni bonded to 5 Si, 0.1 Å deep: 852.82", "Ni bonded to 6 Si, 1.4 Å deep: 853.49", "Si bonded to 6 Ni and Si, 1.7 Å deep: 99.35", "Ni bonded to 6 Si, 2.0 Å deep: 853.55"], "structure": {"about": "In Å, with z along the outward normal. The atoms with lines are numbered, and the rest of the species and the slab's nearest atoms follow.", "cell_ang": [[10.179, 0.0, 0.0], [0.0, 11.095, 0.0], [0.0, 0.0, 21.0]], "atoms": ["W1 0.00 0.00 0.00", "Cl2 -2.60 0.00 0.06", "O3 -0.36 -1.70 -0.56", "Cl4 -0.34 2.31 0.53", "Cl5 0.01 -0.40 2.28", "Ni6 -0.06 2.11 -1.70", "Si7 1.62 0.50 -1.86", "Si8 -3.35 0.47 -1.98", "Si9 -0.89 -2.36 -2.01", "Cl 2.40 -0.10 0.30", "Ni -2.59 -3.82 -2.03", "Ni -5.11 1.89 -2.06", "Si 0.87 2.83 -3.65", "Si -0.82 4.26 -2.17", "Si -1.37 1.06 -3.32", "Ni -2.44 -1.20 -3.39", "Ni -0.02 -4.56 -2.20", "Ni 2.57 2.66 -2.18", "Ni -2.58 2.71 -2.20", "Ni -5.00 -0.63 -3.31", "Si 1.02 -2.87 -3.44", "Ni 0.08 -0.70 -3.50", "Ni 2.60 -1.20 -3.36", "Si 3.53 0.98 -3.41", "Si -1.61 -4.72 -3.77", "Si -4.16 2.87 -3.77", "Si -3.40 -0.12 -5.20", "Si -0.87 -1.75 -5.25", "Si 1.70 -0.12 -5.21", "Si -4.04 -2.83 -3.44", "Si 1.80 -6.00 -2.08"]}, "run_times": ["the ground state of a slab in VASP, in PBEsol and then RPBE and then r²SCAN (86 atoms): 1,984 s on 16 vCPUs (AMD EPYC).", "a core hole of a slab in VASP, in PBEsol and then RPBE and then r²SCAN, 9 runs (86 atoms): 1,769 to 3,232 s each on 16 vCPUs (AMD EPYC, Intel Xeon)."]}